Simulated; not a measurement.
{"formula": "Mg2SiO4", "space_group": "Pnma", "property": "the elastic constants, and the bulk, shear and Young's moduli", "method": {"name": "small strains, starting from the crystal as relaxed in AM05", "program": "VASP 6.6.1", "run_in": "AM05", "as_run": ["VASP strained the relaxed crystal, in AM05."], "in_general": "The cell is strained slightly along each independent direction, its atoms are relaxed, and the elastic constants are read from the stresses, in the ground state's own method and magnetic order. The moduli are Hill's means for a dense polycrystal at 0 K. They say how a perfect crystal gives at first, and nothing of when it yields or breaks. Our DFT code, VASP or ABINIT gives the forces and stresses, and our own scripts fit the constants to them. Outside our DFT code they also relax the atoms, and they correct VASP's stress for its cutoff."}, "notes": ["VASP strained the relaxed crystal, in AM05."], "values": {"bulk_modulus_in_GPa": 120, "shear_modulus_in_GPa": 76, "Young's_modulus_in_GPa": 188}, "structure": {"cell": {"a": 10.249, "b": 6.006, "c": 4.771}, "sites": [["Mg", "4a", 0, 0, 0], ["Mg", "4c", 0.2232, 0.25, 0.4919], ["Si", "4c", 0.4066, 0.25, 0.926], ["O", "4c", 0.0536, 0.25, 0.7224], ["O", "4c", 0.4084, 0.25, 0.2668], ["O", "8d", 0.1629, 0.5327, 0.2766]], "relaxed_in": "AM05", "starting_structure": "a measured one from the Crystallography Open Database"}, "notes_on_the_results": {"notes": ["Elastic constants in GPa (atoms relaxed under strains of about 1%, x along a and y in the plane of a and b): C₁₁ = 187, C₁₂ = 67.4, C₁₃ = 62.8, C₂₂ = 219, C₂₃ = 65.0, C₃₃ = 305, C₄₄ = 76.0, C₅₅ = 75.5, C₆₆ = 63.2.", "A polycrystal, by Hill's mean: bulk modulus 120 GPa, shear modulus 76.0 GPa, Young's modulus 188 GPa, Poisson's ratio 0.24."]}, "run_times": {"this_calculation": ["The learned potential PET-OMat, finite-difference Hessian to precondition DFT's relaxation, 7 runs (28 atoms): 11 to 14 s each on 4 vCPUs (AMD EPYC), summing to 92 s.", "VASP, AM05 relaxation in a fixed cell for the elastic constants, 7 runs (28 atoms, 64 k-points): from 2.0 min (2 steps) to 5.7 min (3 steps) on 32 vCPUs, summing to 28 min.", "Together these used 15 vCPU-hours."]}}